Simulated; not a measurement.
{"formula": "Mg3Ni2In2", "space_group": "R-3m", "property": "relaxed structure and formation energy", "method": {"name": "r²SCAN", "program": "dft", "known_error": "On alloys and other crystals with few anions or none in our tests, it missed measured formation enthalpies by 0.05 eV per atom and volumes by 1.5% on average. Its competing phases and elements may have used any of our builds. Put on one zero, their energies agreed within 0.13 meV per atom in nine of ten, but about one magnetic run in fifty ended in another state."}, "notes": ["A learned potential took the relaxation's first steps, and DFT finished it. No distortion of lower symmetry was looked for, except any that an order of spins or orbitals brings, so the crystal may be unstable against one.", "The hull is built from a list of measured and predicted phases of these elements, in the same method. Most of those were relaxed by a learned potential and then loosely by DFT, which in a few left the potential's cell as it was.", "In our tests the cohesive energies of 22 transition metals missed by 0.4 eV per atom on average, and a compound carries its elements' errors in proportion.", "The states at the Fermi level are averaged over about 0.1 eV.", "A label such as Mg1 counts that element's sites, in the structure's order.", "The formation energy is relative to hcp Mg, ferromagnetic fcc Ni and tetragonal In.", "Our list of phases has no other structure of this formula, so none was compared."], "values": {"formation_energy_eV_per_atom": -0.178, "energy_above_hull_meV_per_atom": 15, "cohesive_energy_eV_per_atom": 2.93, "band_gap_eV": 0.0, "states_at_fermi_level_per_eV_per_atom": 0.31, "unenhanced_sommerfeld_coefficient_mJ_per_K2_per_mol_of_atoms": 0.73, "density_g_per_cm3": 5.66, "volume_Å3_per_atom": 17.6, "magnetic_order": "none", "dimensions_of_bonding": 3, "is_polar": false, "nearest_neighbours_Å": {"Ni–In": 2.6, "Mg–Ni": 2.67, "Mg–Mg": 2.87}, "neighbours": {"Mg1": "2 Mg at 2.87 Å, 6 In at 2.96 Å and 6 Ni at 2.99 Å", "Mg2": "4 Ni (1 at 2.67 and 3 at 2.96 Å), 4 Mg (1 at 2.87 and 3 at 2.89 Å) and 3 In at 2.98 Å", "Ni": "4 In (3 at 2.60 and 1 at 2.88 Å) and 7 Mg (1 at 2.67, 3 at 2.96 and 3 at 2.99 Å)", "In": "4 Ni (3 at 2.60 and 1 at 2.88 Å) and 6 Mg (3 at 2.96 and 3 at 2.98 Å)"}, "shortest_distances_of_other_pairs_Å": {"In–In": 3.83, "Ni–Ni": 3.92}, "lowest_mixture_of_other_formulas": [{"formula": "MgNiIn", "space_group": "Fddd", "share_of_atoms": 0.714, "formation_energy_eV_per_atom": -0.218, "structure_is_from": "Alexandria"}, {"formula": "Mg4NiIn", "space_group": "Immm", "share_of_atoms": 0.286, "formation_energy_eV_per_atom": -0.132, "structure_is_from": "Alexandria"}], "energy_above_that_mixture_meV_per_atom": 15}, "structure": {"cell": {"a": 4.505, "c": 21.024}, "sites": [["Mg", "3a", 0, 0, 0], ["Mg", "6c", 0, 0, 0.1367], ["Ni", "6c", 0, 0, 0.2635], ["In", "6c", 0, 0, 0.4003]], "relaxed_in": "r²SCAN", "before_relaxation": {"source": "a calculated one from the Alexandria database", "space_group": "R-3m", "cell": {"a": 4.555, "c": 21.125}, "sites": [["Mg", "3a", 0, 0, 0], ["Mg", "6c", 0, 0, 0.1373], ["Ni", "6c", 0, 0, 0.2638], ["In", "6c", 0, 0, 0.4008]]}}, "notes_on_the_results": {"notes": ["The relaxed crystal is itself among the listed phases, one from Alexandria.", "No lower state came from starting with parallel spins."]}, "run_times": {"relaxation_and_ground_state": ["The learned potential PET-OMat, first guess at the structure, which DFT may not use (7 atoms): 10 s on 4 vCPUs (AMD EPYC).", "r²SCAN single point, 5 runs (7 atoms): from 7 s (108 k-points, spin-polarised) to 16 s (864 k-points) on 4 vCPUs (AMD EPYC), summing to 50 s.", "r²SCAN relaxation (7 atoms, 320 k-points, 5 steps): 14 s on 4 vCPUs (AMD EPYC).", "r²SCAN single point with band energies (7 atoms, 392 k-points, bands at 213 k-points): 19 s on 4 vCPUs (AMD EPYC).", "Together these used 6.2 vCPU-minutes."]}}